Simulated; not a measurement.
{"formula": "ScAsO4", "space_group": "I4_1/amd", "property": "band gap", "method": {"name": "HSE06, without phonons or spin–orbit coupling, but for the values that name the coupling", "program": "dft"}, "structure": {"origin_choice": 2, "cell": {"a": 6.726, "c": 6.119}, "sites": [["Sc", "4a", 0, 0.75, 0.125], ["As", "4b", 0, 0.25, 0.375], ["O", "16h", 0, 0.0632, 0.1917]], "relaxed_in": "r²SCAN", "starting_structure": "a calculated one from the Materials Project"}, "values": {"band_gap_eV": 6.0, "gap_type": "direct", "valence_top_at": "Γ", "conduction_bottom_at": "Γ", "least_direct_gap_eV": 6.0, "band_gap_with_spin_orbit_eV": 6.0}, "ground_state": {"method": "r²SCAN", "program": "dft", "energy_above_hull_meV_per_atom": 0, "band_gap_eV": 4.7, "magnetic_order": "none"}, "notes_on_the_results": {"notes": ["Spin–orbit coupling doesn't change the gap in r²SCAN on this structure, and so is taken not to change HSE06's."], "on_the_method": {"known_error": "In our tests on crystals other than halides to which it gave 4 to 6 eV, HSE06 missed 14 measured band gaps by 0.4 eV on average, nearly always too narrow, and 28 edges of absorption by as much, either way."}}, "run_times": {"this_property": ["HSE06 single point with band energies (12 atoms, 32 k-points, bands at 1 k-point): 12 s on 16 vCPUs (AMD EPYC).", "r²SCAN+SOC single point with band energies (12 atoms, 4×4×4 k-mesh, with a search for the band edges): 26 s on 16 vCPUs (AMD EPYC).", "Together these used 10 vCPU-minutes.", "Of these, the runs added for a study of the band edges with spin–orbit coupling used 6.9 vCPU-minutes."]}}